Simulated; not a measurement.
{"formula": "Cs3V2Cl9", "space_group": "P6_3/mmc", "property": "electronic permittivity and Born charges", "method": {"name": "HSE06 perturbation theory, with the ions held, on the structure from r²SCAN+U+rVV10 (U = 1 eV on V), in its magnetic order", "program": "dft", "known_error": "In our tests of HSE06 on 15 magnetic insulators, beside four in which it gave no value or didn't finish, the electronic permittivity was typically 6% from the measured one, and no crystal's mean error was much over 10%, except in two compounds of Eu, whose values were 20 and 51% too high."}, "notes": ["The indices and the reflectance, at normal incidence, hold well below the gap and above the vibrations, and the polarisability is by Clausius and Mossotti's relation. A single permittivity is a mean over directions, and the single index and the reflectance follow from the mean electronic permittivity. The principal indices are listed lowest first, and the birefringence is their spread.", "Tensors have x along a and y in the plane of a and b, and a Born tensor is that of the atom at its site's listed position, with a row for each direction of the field. An element's sites are numbered in the structure's order.", "The structure's stability wasn't tested in HSE06.", "The remaining notes are on the crystal's structure and ground state.", "In our tests on five chlorides and bromides, the gap in r²SCAN with a U was up to 1.5 eV too narrow.", "r²SCAN+U+rVV10 can choose the wrong magnetic order, or give one to a crystal that really has none."], "caution": "Some of these results are doubtful; see the notes after them.", "values": {"electronic_permittivity": 3.0, "refractive_index": 1.73, "principal_refractive_indices": [1.729, 1.729, 1.739], "birefringence": 0.01, "reflectance_below_the_gap": 0.072, "electronic_polarisability_Å3_per_formula_unit": 37.9, "electronic_permittivity_tensor": [[2.99, 0, 0], [0, 2.99, 0], [0, 0, 3.02]], "born_charges_e": [{"site": "Cs1", "mean": 1.34, "tensor": [[1.46, 0, 0], [0, 1.46, 0], [0, 0, 1.11]]}, {"site": "Cs2", "mean": 1.35, "tensor": [[1.33, 0, 0], [0, 1.33, 0], [0, 0, 1.41]]}, {"site": "V", "mean": 2.83, "tensor": [[2.71, 0, 0], [0, 2.71, 0], [0, 0, 3.07]]}, {"site": "Cl1", "mean": -1.07, "tensor": [[-0.67, 0, 0], [0, -1.2, 0], [0, 0, -1.33]]}, {"site": "Cl2", "mean": -1.09, "tensor": [[-0.76, 0, 0], [0, -1.48, -0.47], [0, -0.39, -1.02]]}]}, "structure": {"cell": {"a": 7.19, "c": 17.747}, "sites": [["Cs", "2b", 0, 0, 0.25], ["Cs", "4f", "1/3", "2/3", 0.0799], ["V", "4f", "1/3", "2/3", 0.6569], ["Cl", "6h", 0.5152, 0.0304, 0.25], ["Cl", "12k", 0.1748, 0.3496, 0.5899]], "relaxed_in": "r²SCAN+U+rVV10 (U = 1 eV on V)", "starting_structure": "a calculated one from the Materials Project"}, "ground_state": {"method": "r²SCAN+U+rVV10", "program": "dft", "energy_above_hull_meV_per_atom": 0, "magnetic_order": "antiferromagnetic", "kind_of_order_is_decided_in_this_method": false}, "notes_on_the_results": {"notes": ["Where the gap without exact exchange is narrow or closed, as it is here, HSE06's electronic permittivity can be far off.", "The remaining notes are on the crystal's structure and ground state.", "The magnetic order is undecided, since the lowest states are too close to rank with confidence.", "The gap depends on the order: in r²SCAN+U+rVV10 and on the same k-points, another state, with a net moment of 4.0 μB per formula unit, has a gap that is 0.28 eV narrower."]}, "run_times": {"this_property": ["HSE06 single point (28 atoms, 9 k-points, spin-polarised): 4.3 min on 16 vCPUs (AMD EPYC).", "HSE06 DFPT permittivity and Born charges with their ground state (28 atoms, 9 k-points, further k-points of its own for the field's response, spin-polarised): 9.5 min on 32 vCPUs (AMD EPYC).", "Together these used 6.2 vCPU-hours."]}}